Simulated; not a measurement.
{"formula": "Mg2MnWO6", "space_group": "P2_1/c", "property": "magnetic ground state among collinear orders", "method": {"name": "r²SCAN+U (U = 1.7 eV on Mn and 3 eV on W)", "program": "dft", "known_error": "On oxides and halides with a U in our tests, it told rightly whether a magnet has a net moment or is an antiferromagnet in 158 of 184, missed measured ordered moments by 0.3 μB on average, and gave an order to 10 of 11 that really have none. Its competing phases and elements may have used any of our builds. Put on one zero, their energies agreed within 0.13 meV per atom in nine of ten, but about one magnetic run in fifty ended in another state."}, "notes": ["The moments are spins alone, and a site's is that within a sphere whose radius is about 0.4 of its atom's shortest bond.", "The values with spin–orbit coupling rest on a further run, with no atom moved and the spins started along c. All the others leave it out.", "In our tests on oxides of divalent Mn or Ni, the gap in r²SCAN with a U was mostly too narrow, by up to 1.8 eV."], "caution": "Some of these results are doubtful; see the notes after them.", "structure": {"cell": {"a": 5.166, "b": 5.327, "c": 9.33, "beta": 123.5}, "sites": [["Mg", "4e", 0.2251, 0.0409, 0.7254], ["Mn", "2a", 0, 0, 0], ["W", "2d", 0.5, 0, 0.5], ["O", "4e", 0.139, 0.1691, 0.4562], ["O", "4e", 0.2449, 0.7049, 0.4011], ["O", "4e", 0.4073, 0.1011, 0.2762]], "relaxed_in": "r²SCAN+U (U = 1.7 eV on Mn and 3 eV on W)", "starting_structure": "a calculated one from the Materials Project"}, "values": {"magnetic_order": "antiferromagnetic", "kind_of_order_is_decided_in_this_method": true, "net_moment_μB_per_formula_unit": 0.0, "site_moments_μB": {"Mn": [4.06, -4.06]}, "with_spin_orbit": {"sizes_of_spin_moments_μB": {"Mn": 4.06}}, "without_it_on_the_same_k_points": {"sizes_of_spin_moments_μB": {"Mn": 4.06}}, "list_of_orders": [{"order": "the ground state's order (spins opposed in all of the Mn–Mn pairs at 5.17 Å, none at 5.33 Å and half at 5.38 Å)", "energy_meV_per_magnetic_atom": -3.7}, {"order": "spins opposed in all of the Mn–Mn pairs at 5.17 Å, all at 5.33 Å and half at 5.38 Å", "energy_meV_per_magnetic_atom": -2.1}, {"order": "spins opposed in none of the Mn–Mn pairs at 5.17 Å, all at 5.33 Å and half at 5.38 Å", "energy_meV_per_magnetic_atom": -2.1}, {"order": "spins opposed in none of the Mn–Mn pairs at 5.17 Å, none at 5.33 Å and half at 5.38 Å", "energy_meV_per_magnetic_atom": -1.5}, {"order": "parallel spins", "energy_meV_per_magnetic_atom": 0}]}, "ground_state": {"method": "r²SCAN+U", "program": "dft", "energy_above_hull_meV_per_atom": 70}, "notes_on_the_results": {"notes": ["By their coarse meshes of k-points, the list's energies can be several meV off.", "Another structure of this formula, one from the Materials Project in space group R3, lies 53 meV per atom below the crystal.", "Spins are opposed in all of the Mn–Mn pairs at 5.17 Å and in none at 5.33 Å. The spins form alternating (100) layers, 4.3 Å apart.", "This is the lowest state found from eight collinear starts. The list's distances and energies, per Mn, are from rougher runs with fewer k-points, on the structure relaxed from parallel spins. With the full k-points, and relaxed only where that promised a gain, this state lies 3.7 meV per Mn below parallel spins. Relaxing this order promised next to no gain, so its structure is the one to which the parallel start relaxed. The list leaves out further states, from −1.1 up."]}}